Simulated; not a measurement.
{"formula": "AlAs", "crystal": "AlAs", "space_group": "F-43m", "property": "how much a point defect lowers the lattice thermal conductivity", "of": {"defect": "Mo on Al's site", "site": "4a (0, 0, 0)", "charge": 1, "unpaired_electrons": 2, "guest's_distance_from_that_site_in_r²SCAN_Å": 0.01, "masses_amu": {"Mo": 96.0, "Al": 27.0}, "1e20_per_cm3_as_percent_of_the_atoms": 0.23}, "series": ["Defects on Al's site in AlAs, at a charge of +1, as scatterers of heat", "Mo on Al's site in AlAs, at each charge, as a scatterer of heat", "Mo on Al's site in different crystals, at a charge of +1, as a scatterer of heat"], "method": {"programs": "VASP 6.6.1 for the forces, phono3py 4.13 for three-phonon scattering and the Boltzmann equation, FourPhonon 1.3 for four-phonon scattering, and our own scripts for the sum over the three lowest branches, isotope scattering (by Tamura's formula), relaxations, force constants and T-matrix", "steps": ["The defect's spin and starting structure were taken from a separate search of ours in VASP, among several structures. By that search's energies in r²SCAN, set against HSE06's band edges, this is its stable charge for Fermi levels from 0 to 1.3 eV above the valence-band top, in a gap of 2.09 eV.", "It was relaxed in r²SCAN in supercells of 64 and 216 sites, and from r²SCAN's structure in HSE06 and in PBEsol in 64, each at that method's own lattice constants, in a uniform background charge, with its spin held. Since one k-point can distort a defect in the small supercell, r²SCAN relaxed it there with 4 symmetric ones, and the force that one alone then leaves was taken out of the other two methods' relaxations. Its distances and stretching constants are given for the large supercell in r²SCAN, and for the small one in the other two. ", "In each of those, force constants were calculated for the guest and its first neighbours, and for any far-moved or spin-bearing atoms and their neighbours, by moves of ±0.02 Å, with symmetry used for equivalent atoms. In r²SCAN's small supercell that was done for the nearest 17 atoms, out to about the second neighbours, and every method takes the outer ones' part from there. HSE06 and PBEsol take the change from the small supercell to the large one from r²SCAN. Further out, to about 11 Å, the change in the force constants comes from the defect's strain and the pure crystal's third-order constants.", "Each phonon's rate of scattering is the T-matrix's, which holds to all orders for one defect in an endless crystal (after Mingo and others, 2010). It's averaged over the defect's orientations, multiplied by the concentration, and added to the phonon's other rates. A rate that is given for a frequency is a weighted mean over the phonons within about 12% of it, each scaled to it as the fourth power (or within about 20% and as the square, for the pure crystal's). So near a sharp resonance it can be far from the rate at that very frequency. Mass and bonds interfere, so their separate parts don't add up to the whole. A resonance here is a frequency at which one scattering channel's phase shift rises through an odd multiple of π/2, where that channel scatters as strongly as it can. It may be sharp or very broad, and is counted only if the shift goes on by at least 0.1π before it falls back. The shifts are found with the crystal's spectrum smoothed over about 0.2% of its highest frequency, so a resonance that needs a sharper feature of that spectrum, such as a flat band's edge, isn't counted. In 200 tests on coarser grids of frequencies and wavevectors, 96% gave the same result within 3%. In the others the lowest resonance moved by up to 60%, or was found on only one grid.", "The pure crystal was relaxed in each method, at 0 K and with no thermal expansion. HSE06's was relaxed in r²SCAN with the hybrid's change in the forces and stress added, as found in a supercell of 64 atoms.", "Its harmonic force constants come from moving each atom by ±0.02 Å, in r²SCAN in a supercell of 216 atoms. HSE06's and PBEsol's are those, plus the method's own difference from r²SCAN in 64 atoms. Each supercell has one k-point, away from Γ, and a cutoff of 420 eV. The dipoles' long-range part has VASP's Born charges in PBEsol, and the electronic permittivity in r²SCAN from our DFT code. It's multiplied by 0.99 in HSE06 and 0.89 in PBEsol, as fitted to their distant force constants.", "Its third- and fourth-order constants were fitted to the forces in small, randomly shaken supercells, in r²SCAN and in PBEsol. HSE06 has no fit of its own. It takes r²SCAN's, with the third order multiplied by 1.01, the ratio of the two methods' cubic forces in one shaken supercell.", "The conductivity is the lattice's alone, with three-phonon, four-phonon and natural isotope scattering, and is a mean over directions unless one is named. Relaxation times were summed over a mesh of 29,791 wavevectors, except in the three lowest branches, which our own script summed over 6,000 distinct ones that crowd towards Γ. There the three- and four-phonon rates are interpolated, with the three-phonon ones near Γ calculated on meshes two and four times as fine. For longer waves than were calculated, both are taken to fall as the square of the frequency. What the full solution of the Boltzmann equation adds to the relaxation times' result was taken from a mesh of 9,261 wavevectors, and the tunnelling between branches was added."], "known_error": "This method missed our pass mark against measurements at 300 K. For 11 impurities that give few free carriers, r²SCAN's added thermal resistivity is typically off by a factor of 1.6, either way, where the mark was 1.5. The worst three are off by 2.5 to 3, and the conductivity itself typically by 22%. Of 21 pairs of their samples that differ clearly, 15 are in the right order. A twelfth impurity gave no result. It's much worse for dopants that give free carriers. For five in Si, 3C-SiC and GaN, the measured added resistivity is typically four times r²SCAN's, and can be far more, probably because the carriers' own scattering is left out. So these values aren't those of a crystal with that many free carriers. The change in the force constants is cut off beyond the nearest atoms, in every method alike. Against r²SCAN's own forces for a frozen sound wave, on ten dopants, that put the bonds' part of the scattering off by about 10% in the middle of the acoustic band, and by a typical factor of 1.5 (2.7 at worst) at the lowest frequencies tested, either way. Against published calculations of 12 defects, r²SCAN's added resistivity is within 40% for nine. For three shallow dopants it's about two to four times smaller than theirs, which we haven't explained."}, "results": {"r²SCAN": {"mean_conductivity_at_300_K_without_free_carriers_W_per_m_K": {"pure": 99.9, "1e17 per cm³": 99.7, "1e18 per cm³": 97.1, "1e19 per cm³": 80.1, "1e20 per cm³": 40.8, "1e21 per cm³": 14.9}, "defects_per_cm3_that_lower_it_by": {"a tenth": 4.1e+18, "half": 5.8e+19}, "with_1e20_defects_per_cm3": {"fall_at_300_K_percent": 59, "added_thermal_resistivity_at_300_K_m_K_per_kW": 15, "conductivity_at_300_K_with_part_of_the_scattering_W_per_m_K": {"the change of mass alone": 48.5, "the change of the bonds alone": 63.0}, "other_conductivities_W_per_m_K": {"at 200 K": {"pure": 173, "with_defects": 56.2}, "at 400 K": {"pure": 68.4, "with_defects": 32.6}, "at 600 K": {"pure": 39.9, "with_defects": 23.4}, "with boundaries that limit free paths to 20 nm, at 300 K": {"pure": 9.52, "with_defects": 7.3}, "with boundaries that limit free paths to 100 nm, at 300 K": {"pure": 27.6, "with_defects": 15.5}, "with boundaries that limit free paths to 1000 nm, at 300 K": {"pure": 68.7, "with_defects": 27.7}}, "below_which_half_of_the_heat_is_carried_by_relaxation_times_at_300_K": {"frequency_THz": {"pure": 2.5}, "free_path_nm": {"pure": 350}}, "mean_scattering_rates_of_phonons_at_300_K_per_ns": {"0.5 THz": {"by_the_defects": 0.023, "by_their_mass_alone": 0.014, "by_their_bonds_alone": 0.0093, "in_the_pure_crystal": 1.0}, "1 THz": {"by_the_defects": 0.44, "by_their_mass_alone": 0.28, "by_their_bonds_alone": 0.16, "in_the_pure_crystal": 3.3}, "1.5 THz": {"by_the_defects": 3.4, "by_their_mass_alone": 2.4, "by_their_bonds_alone": 0.92, "in_the_pure_crystal": 4.8}, "2 THz": {"by_the_defects": 34, "by_their_mass_alone": 19, "by_their_bonds_alone": 3.4, "in_the_pure_crystal": 7.1}, "3 THz": {"by_the_defects": 59, "by_their_mass_alone": 39, "by_their_bonds_alone": 27, "in_the_pure_crystal": 18}, "4 THz": {"by_the_defects": 49, "by_their_mass_alone": 23, "by_their_bonds_alone": 32, "in_the_pure_crystal": 54}}}, "lowest_resonance": "none up to 4.5 THz, below which over 90% of the pure crystal's heat is carried", "the_guest's_neighbours": [{"to": "4 As", "distance_Å": 2.48, "stretching_constant_eV_per_Å2": 8.4}], "Al's_neighbours_in_the_pure_crystal": [{"to": "4 As", "distance_Å": 2.46, "stretching_constant_eV_per_Å2": 5.8}], "principal_stiffnesses_against_moving_that_atom_alone_eV_per_Å2": {"Mo": [14.3, 14.3, 14.3], "Al in the pure crystal": [10.1, 10.1, 10.1]}}, "HSE06": {"mean_conductivity_at_300_K_without_free_carriers_W_per_m_K": {"pure": 99.6, "1e17 per cm³": 99.3, "1e18 per cm³": 96.7, "1e19 per cm³": 79.7, "1e20 per cm³": 40.4, "1e21 per cm³": 14.5}, "defects_per_cm3_that_lower_it_by": {"a tenth": 4e+18, "half": 5.8e+19}, "with_1e20_defects_per_cm3": {"fall_at_300_K_percent": 59, "added_thermal_resistivity_at_300_K_m_K_per_kW": 15, "conductivity_at_300_K_with_part_of_the_scattering_W_per_m_K": {"the change of mass alone": 48.7, "the change of the bonds alone": 61.7}, "other_conductivities_W_per_m_K": {"at 200 K": {"pure": 173, "with_defects": 55.6}, "at 400 K": {"pure": 68.3, "with_defects": 32.4}, "at 600 K": {"pure": 40.2, "with_defects": 23.3}, "with boundaries that limit free paths to 20 nm, at 300 K": {"pure": 9.58, "with_defects": 7.3}, "with boundaries that limit free paths to 100 nm, at 300 K": {"pure": 27.6, "with_defects": 15.5}, "with boundaries that limit free paths to 1000 nm, at 300 K": {"pure": 68.2, "with_defects": 27.6}}, "below_which_half_of_the_heat_is_carried_by_relaxation_times_at_300_K": {"frequency_THz": {"pure": 2.5}, "free_path_nm": {"pure": 360}}, "mean_scattering_rates_of_phonons_at_300_K_per_ns": {"0.5 THz": {"by_the_defects": 0.024, "by_their_mass_alone": 0.014, "by_their_bonds_alone": 0.01, "in_the_pure_crystal": 1.1}, "1 THz": {"by_the_defects": 0.46, "by_their_mass_alone": 0.29, "by_their_bonds_alone": 0.18, "in_the_pure_crystal": 3.3}, "1.5 THz": {"by_the_defects": 3.8, "by_their_mass_alone": 2.4, "by_their_bonds_alone": 1.0, "in_the_pure_crystal": 4.5}, "2 THz": {"by_the_defects": 46, "by_their_mass_alone": 20, "by_their_bonds_alone": 3.8, "in_the_pure_crystal": 7.2}, "3 THz": {"by_the_defects": 58, "by_their_mass_alone": 38, "by_their_bonds_alone": 32, "in_the_pure_crystal": 19}, "4 THz": {"by_the_defects": 49, "by_their_mass_alone": 23, "by_their_bonds_alone": 32, "in_the_pure_crystal": 46}}}, "lowest_resonance": "none up to 4.5 THz, below which over 90% of the pure crystal's heat is carried", "the_guest's_neighbours": [{"to": "4 As", "distance_Å": 2.48, "stretching_constant_eV_per_Å2": 8.4}], "Al's_neighbours_in_the_pure_crystal": [{"to": "4 As", "distance_Å": 2.46, "stretching_constant_eV_per_Å2": 5.9}], "principal_stiffnesses_against_moving_that_atom_alone_eV_per_Å2": {"Mo": [14.2, 14.2, 14.2], "Al in the pure crystal": [10.2, 10.2, 10.2]}}, "PBEsol": {"mean_conductivity_at_300_K_without_free_carriers_W_per_m_K": {"pure": 70.6, "1e17 per cm³": 70.5, "1e18 per cm³": 69.2, "1e19 per cm³": 60.0, "1e20 per cm³": 33.4, "1e21 per cm³": 12.5}, "defects_per_cm3_that_lower_it_by": {"a tenth": 5.9e+18, "half": 8.6e+19}, "with_1e20_defects_per_cm3": {"fall_at_300_K_percent": 53, "added_thermal_resistivity_at_300_K_m_K_per_kW": 16, "conductivity_at_300_K_with_part_of_the_scattering_W_per_m_K": {"the change of mass alone": 40.9, "the change of the bonds alone": 46.4}, "other_conductivities_W_per_m_K": {"at 200 K": {"pure": 122, "with_defects": 46.4}, "at 400 K": {"pure": 48.3, "with_defects": 26.4}, "at 600 K": {"pure": 28.2, "with_defects": 18.4}, "with boundaries that limit free paths to 20 nm, at 300 K": {"pure": 8.2, "with_defects": 6.21}, "with boundaries that limit free paths to 100 nm, at 300 K": {"pure": 21.5, "with_defects": 12.5}, "with boundaries that limit free paths to 1000 nm, at 300 K": {"pure": 47.8, "with_defects": 22.4}}, "below_which_half_of_the_heat_is_carried_by_relaxation_times_at_300_K": {"frequency_THz": {"pure": 2.1}, "free_path_nm": {"pure": 310}}, "mean_scattering_rates_of_phonons_at_300_K_per_ns": {"0.5 THz": {"by_the_defects": 0.035, "by_their_mass_alone": 0.018, "by_their_bonds_alone": 0.017, "in_the_pure_crystal": 1.4}, "1 THz": {"by_the_defects": 0.69, "by_their_mass_alone": 0.39, "by_their_bonds_alone": 0.33, "in_the_pure_crystal": 3.4}, "1.5 THz": {"by_the_defects": 6.3, "by_their_mass_alone": 4.0, "by_their_bonds_alone": 2.2, "in_the_pure_crystal": 5.1}, "2 THz": {"by_the_defects": 77, "by_their_mass_alone": 40, "by_their_bonds_alone": 12, "in_the_pure_crystal": 14}, "3 THz": {"by_the_defects": 54, "by_their_mass_alone": 23, "by_their_bonds_alone": 38, "in_the_pure_crystal": 35}, "4 THz": {"by_the_defects": 51, "by_their_mass_alone": 19, "by_their_bonds_alone": 43, "in_the_pure_crystal": 43}}}, "lowest_resonance": "none up to 4.4 THz, below which over 90% of the pure crystal's heat is carried", "the_guest's_neighbours": [{"to": "4 As", "distance_Å": 2.45, "stretching_constant_eV_per_Å2": 8.7}], "Al's_neighbours_in_the_pure_crystal": [{"to": "4 As", "distance_Å": 2.46, "stretching_constant_eV_per_Å2": 5.8}], "principal_stiffnesses_against_moving_that_atom_alone_eV_per_Å2": {"Mo": [14.6, 14.6, 14.6], "Al in the pure crystal": [9.6, 9.6, 9.6]}}}, "agreement": "At 300 K, 1e20 of these defects per cm³ lower the mean conductivity by 59% in r²SCAN, 59% in HSE06 and 53% in PBEsol. So the methods agree closely on the added resistivity, whose largest value is 1.09 times the smallest. Beside that of the Al that it replaces, the guest's mean stiffness is 42% higher in r²SCAN, 39% higher in HSE06 and 52% higher in PBEsol. In r²SCAN and HSE06 the change of mass alone scatters more than that of the bonds; in PBEsol the changes of mass and of the bonds scatter about equally. None of them has a resonance in the range that was searched.", "structure": {"host": {"cell_in_Å": {"r²SCAN": {"a": 5.677}, "HSE06": {"a": 5.676}, "PBEsol": {"a": 5.682}}, "sites_in_r²SCAN": [["Al", "4a", 0.0, 0.0, 0.0], ["As", "4c", 0.25, 0.25, 0.25]], "starting_structure": "a measured one from the Crystallography Open Database"}, "the_guest's_place_in_r²SCAN_as_fractions_of_the_cell": [0.001, 0.001, 0.999], "nearby_atoms_in_r²SCAN_in_Å_from_the_guest_with_x_along_a_and_y_in_the_plane_of_a_and_b": [["Mo", 0.0, 0.0, 0.0], ["As", 1.43, 1.43, 1.44], ["As", -1.43, -1.43, 1.43], ["As", -1.44, 1.43, -1.43], ["As", 1.43, -1.44, -1.43], ["Al", 2.86, 2.86, -0.02], ["Al", 0.02, 2.86, -2.86], ["Al", 2.86, 0.02, -2.86], ["Al", -2.86, -2.86, -0.02], ["Al", -2.87, -0.03, -2.86], ["Al", 2.86, -0.03, 2.87], ["Al", 0.02, -2.86, 2.86], ["Al", 2.86, -2.87, 0.03], ["Al", -0.03, -2.87, -2.86], ["Al", -2.87, 2.86, 0.03], ["Al", -2.86, 0.02, 2.86], ["Al", -0.03, 2.86, 2.87]]}, "notes": {"on all the methods": ["These values are for this defect alone, spread at random, with no clusters or precipitates. The higher concentrations may be far more than the crystal can dissolve.", "A charged defect comes with free carriers or with other defects that balance its charge, and their own scattering is left out, as is any heat that carriers conduct. For a shallow dopant, the free carriers can scatter more than the dopant does.", "The charge's pull on the ions is included only within the supercell. In 16 tests in r²SCAN, carrying it on to 11 Å by Coulomb's law typically raised the added resistivity by about 10% (from −4 to +21%), so it's probably a little low here, unless other charges screen that pull. The rates at the lowest frequencies typically rose by half, and at most nearly threefold, while some others fell. In 56 more tests it moved the lowest resonance by over 10% in about a tenth, and at most by a factor of two.", "Scattering by the defect's spin, or by its hopping between equivalent distortions, is left out.", "Spin–orbit coupling is left out.", "In r²SCAN, the added resistivity at 1e20 per cm³ changes by 0.92% without the finest mesh of wavevectors, by relaxation times, and by 2.7% if the second neighbours' own force constants come from the strain alone.", "The pure crystal's own force constants and scattering rates were calculated once beforehand, in 100 core-hours, which the runs below leave out.", "VASP prints its BRMIX warning once in a charged cell's first, rough run, since that starts from neutral atoms' density. That one is harmless."]}, "run_times": ["r²SCAN relaxation in VASP, 2 runs (64 to 216 atoms): 481 to 964 s each on 32 vCPUs (AMD EPYC, Intel Xeon).", "r²SCAN relaxation in VASP (64 atoms): 233 s on 16 vCPUs (AMD EPYC).", "r²SCAN force constants in VASP (64 atoms): 997 s on 16 vCPUs (AMD EPYC).", "the change in the force constants, and the supercell's stability, 4 runs: 1 to 2 s each on 4 vCPUs (AMD EPYC, Intel Xeon).", "r²SCAN force constants in VASP, 2 runs (216 atoms): 1,967 to 3,519 s each on 32 vCPUs (AMD EPYC, Intel Xeon).", "the change in the force constants, matched between the supercells, 3 runs: 1 to 2 s each on 4 vCPUs (Intel Xeon).", "the T-matrix, and the Boltzmann equation in phono3py, 3 runs: 292 to 365 s each on 16 vCPUs (AMD EPYC, Intel Xeon).", "the scattering's phase shifts, for any resonances, 3 runs: 70 to 78 s each on 16 vCPUs (AMD EPYC, Intel Xeon).", "HSE06 relaxation in VASP (64 atoms): 689 s on 16 vCPUs (AMD EPYC).", "HSE06 single point, with the orbitals' phases, in VASP (64 atoms): 416 s on 16 vCPUs (Intel Xeon).", "HSE06 force constants in VASP, 2 runs (64 atoms): 1,213 to 1,376 s each on 16 vCPUs (AMD EPYC).", "PBEsol relaxation in VASP (64 atoms): 154 s on 16 vCPUs (Intel Xeon).", "PBEsol force constants in VASP (64 atoms): 417 s on 16 vCPUs (Intel Xeon)."]}